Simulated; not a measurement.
{"formula": "Pt2Ag7Au2", "space_group": "C2/m", "property": "Bader charges", "method": {"name": "r²SCAN, with Bader's analysis of the density", "program": "our DFT code", "known_error": "In our tests on over 100 crystals, our DFT code's and VASP's mean charges of an element differed by 0.01 e in the median, and by about 0.3 e at most, in perchlorates, where our DFT code's match a calculation with all the electrons."}, "notes": ["A Bader charge is not an oxidation state: in a salt it's usually smaller, and in an alloy it also counts how the atoms share the space.", "Our own script averages the atoms' charges, and gives any maximum of the density on a bond between two like atoms of a non-metal or metalloid to those atoms.", "Electrons between the atoms, as in an electride, count as an atom's unless the density has a maximum there.", "The values leave out spin–orbit coupling."], "values": {"mean_charges_e": {"Pt": -0.37, "Ag": 0.18, "Au": -0.25}, "mean_basin_volumes_Å3": {"Pt": 18.9, "Ag": 17.0, "Au": 18.5}}, "structure": {"cell": {"a": 7.343, "b": 7.78, "c": 6.918, "beta": 101.19}, "sites": [["Pt", "4g", 0, 0.3232, 0], ["Ag", "2c", 0, 0, 0.5], ["Ag", "4i", 0.1519, 0, 0.9163], ["Ag", "8j", 0.2325, 0.3159, 0.7057], ["Au", "4i", 0.3915, 0, 0.6445]], "relaxed_in": "r²SCAN", "starting_structure": "a calculated one from the Alexandria database"}, "ground_state": {"method": "r²SCAN", "program": "our DFT code", "energy_above_hull_meV_per_atom": 91, "magnetic_order": "none"}, "run_times": {"this_property": ["Our DFT code, r²SCAN single point with Bader charges (11 atoms, 486 k-points): 27 s on 16 vCPUs (Intel Xeon)."]}}